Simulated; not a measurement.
{"formula": "Sr2NiIr2", "space_group": "Immm", "property": "electric field gradients and quadrupole couplings", "method": {"name": "r²SCAN", "program": "our DFT code", "known_error": "These runs use's own PAW data, which differ from the ground state's."}, "notes": ["The gradients are for atoms at rest. Vzz is the tensor's principal value of largest size. A coupling is the size of eQVzz/h, for the isotope's tabulated quadrupole moment Q (Stone, IAEA, INDC(NDS)-0833, 2021).", "Spin–orbit coupling is left out, which can move the gradients at and beside Ir. In our tests it moved some heavy elements' by next to nothing, and Bi's in Bi₂Se₃ by over half."], "caution": "Some of these results are doubtful; see the notes after them.", "structure": {"cell": {"a": 4.504, "b": 4.991, "c": 9.709}, "sites": [["Sr", "4i", 0, 0, 0.3082], ["Ni", "2b", 0, 0.5, 0.5], ["Ir", "4g", 0, 0.2521, 0]], "relaxed_in": "r²SCAN", "starting_structure": "a calculated one from the Alexandria database"}, "values": {"sites": {"Sr": {"Vzz_1e21_V_per_m2": -8.13, "asymmetry": 0.62, "isotope": "87Sr", "quadrupole_coupling_size_MHz": 59.9, "highest_NQR_line_MHz": 9.67}, "Ni": {"Vzz_1e21_V_per_m2": 3.21, "asymmetry": 0.71, "isotope": "61Ni", "quadrupole_coupling_size_MHz": 12.6, "highest_NQR_line_MHz": 6.79}, "Ir": {"Vzz_1e21_V_per_m2": -10.1, "asymmetry": 0.32, "Vzz_axis": "along a", "isotope": "191Ir", "quadrupole_coupling_size_MHz": 200, "highest_NQR_line_MHz": 101}}}, "ground_state": {"method": "r²SCAN", "program": "our DFT code", "energy_above_hull_meV_per_atom": 30, "magnetic_order": "none"}, "notes_on_the_results": {"notes": ["At Ir, a coarser mesh of k-points changes the gradient by 14%.", "By Löwdin's projections in our DFT code, Ir's d orbitals hold 8.04 electrons, and dxy + dx²−y² − (dxz + dyz)/2 − dz² is −0.14, with z along the axis of Vzz. These counts move charge from anions to cations, so they compare only between sites with like neighbours, and to about 0.03 electron. A positive imbalance makes Vzz more positive, but uneven p orbitals, which aren't counted, often outweigh it.", "The gradient at Ir is less sure than the known error says.", "The gradient at Ni is less sure than the known error says. In our repeats of gradients over 0.3 × 10²¹ V/m² that passed our other checks, our DFT code's and VASP's sizes differed by over a quarter at 17 of 48 sites of Ni, against 4% of the sites of most other elements.", "At Sr and Ni, a coarser mesh of k-points may change the gradient by up to a quarter, or by 0.04 × 10²¹ V/m² where it is small."]}, "run_times": {"this_property": ["Our DFT code, r²SCAN single point with electric field gradients (5 atoms, 3,888 k-points): 1.7 min on 4 vCPUs (Intel Xeon).", "Our DFT code, r²SCAN single point with electric field gradients on a coarser k-mesh as a check (5 atoms, 2,000 k-points): 25 s on 4 vCPUs (Intel Xeon).", "Our DFT code, r²SCAN single point (5 atoms, 864 k-points): 25 s on 4 vCPUs (AMD EPYC).", "Together these used 10 vCPU-minutes."]}}